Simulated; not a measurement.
{"formula": "C3H11N6O3PS2", "space_group": "P-1", "property": "effective masses", "method": {"name": "r²SCAN+rVV10 without spin–orbit coupling or phonons, as the bare bands' conductivity masses, averaged over each edge's carriers at 300 K", "program": "The DFT code and BoltzTraP2 26.3.1"}, "notes": ["A carrier's mass is the harmonic mean over directions.", "The distance to the next band is the least at one k-point, among the states within 0.1 eV of the edge.", "A density-of-states mass gives the effective density of states at 300 K, and can lie under the conductivity mass where a band isn't parabolic.", "Values are capped at 50 mₑ. A heavier mass is only rough, and the interpolation's noise can make it far too light.", "Coordinates of k are in the reciprocal axes of the conventional cell.", "The remaining notes are on the crystal's structure and ground state.", "In a crystal of molecules, the gap in r²SCAN+rVV10 was typically 35 to 45% narrower than by G₀W₀ in our tests."], "values": {"electron_mass_mₑ": 19, "electron_masses_by_direction_mₑ": {"at 4° from a": 8.1, "at 17° from [01−1]": 35, "at 6° from [1−1−1]": "over 50"}, "electron_density_of_states_mass_mₑ": 8.1, "effective_density_of_conduction_states_at_300_K_per_cm3": 5.8e+20, "conduction_bottom_at": "zone-boundary point k = (0, 0, 0.5)", "distance_to_the_next_conduction_band_eV": 0.07, "hole_mass_mₑ": 9.7, "hole_masses_by_direction_mₑ": {"at 3° from b": 5.2, "at 16° from the normal to the ab plane": 9.7, "at 16° from the normal to the bc plane": "over 50"}, "hole_density_of_states_mass_mₑ": 8.2, "effective_density_of_valence_states_at_300_K_per_cm3": 5.9e+20, "valence_top_at": "zone-boundary point k = (0.5, 0.5, 0)", "distance_to_the_next_valence_band_eV": 0.01}, "structure": {"cell": {"a": 4.863, "b": 9.792, "c": 11.898, "alpha": 70.41, "beta": 86.43, "gamma": 79.7}, "sites": [["C", "2i", 0.0973, 0.2576, 0.0864], ["C", "2i", 0.1386, 0.588, 0.2251], ["C", "2i", 0.2612, 0.4887, 0.6461], ["H", "2i", 0.0589, 0.5831, 0.7662], ["H", "2i", 0.0878, 0.909, 0.9178], ["H", "2i", 0.1515, 0.1448, 0.9664], ["H", "2i", 0.3434, 0.7956, 0.7532], ["H", "2i", 0.2838, 0.7672, 0.2295], ["H", "2i", 0.3159, 0.4193, 0.072], ["H", "2i", 0.316, 0.1933, 0.2861], ["H", "2i", 0.4175, 0.9229, 0.6287], ["H", "2i", 0.3944, 0.3405, 0.9599], ["H", "2i", 0.4158, 0.3766, 0.5358], ["H", "2i", 0.477, 0.7431, 0.6401], ["P", "2i", 0.1549, 0.2145, 0.6776], ["O", "2i", -0.0219, 0.2652, 0.1825], ["O", "2i", 0.3234, 0.5548, 0.1586], ["O", "2i", 0.4055, 0.5859, 0.6037], ["N", "2i", 0.0696, 0.4961, 0.7346], ["N", "2i", 0.0348, 0.1644, 0.035], ["N", "2i", 0.1297, 0.7046, 0.2634], ["N", "2i", 0.2825, 0.372, 0.6072], ["N", "2i", 0.2896, 0.3423, 0.0357], ["N", "2i", 0.4857, 0.8172, 0.6836], ["S", "2i", 0.0551, 0.1313, 0.5609], ["S", "2i", 0.4057, 0.0811, 0.8112]], "relaxed_in": "r²SCAN+rVV10", "starting_structure": "a calculated one from the Materials Cloud three-dimensional crystals database, as copied in the data set Massive Atomic Diversity"}, "ground_state": {"method": "r²SCAN+rVV10", "program": "dft", "energy_above_hull_meV_per_atom": 54, "magnetic_order": "none"}, "notes_on_the_results": {"notes": ["Electrons, whose edge lies at the zone-boundary point k = (0, 0, 0.5): 8.14 mₑ at 4° from a, 35.1 at 17° from [01−1] and 110 at 6° from [1−1−1], with a harmonic mean of 18.7. Their density-of-states mass, with all bands and valleys, is 8.11 mₑ. At the edge's own wavevector, the next band lies 0.32 eV higher. Among the states within 0.1 eV of the edge, that vertical distance falls to about 0.07 eV.", "Holes, whose edge lies at the zone-boundary point k = (0.5, 0.5, 0): 5.15 mₑ at 3° from b, 9.73 at 16° from the normal to the ab plane and 71 at 16° from the normal to the bc plane, with a harmonic mean of 9.65. Their density-of-states mass, with all bands and valleys, is 8.24 mₑ. At the edge's own wavevector, the next band lies 0.27 eV lower. Among the states within 0.1 eV of the edge, that vertical distance falls to about 0.01 eV."], "on_the_method": {"known_error": "We have no test on crystals of molecules or on bands as narrow as its electrons' and holes', whose masses depend strongly on the functional, and whose real carriers often hop as small polarons."}}, "run_times": {"this_property": ["r²SCAN+rVV10 single point with band energies, 4 runs (52 atoms, 24 k-points): from 36 s (bands at 58 k-points) to 90 s (bands at 301 k-points) on 16 vCPUs (Intel Xeon), summing to 4.1 min.", "BoltzTraP2, band interpolation and Boltzmann transport (52 atoms, 6 bands, 319 irreducible k-points): 3 s on 4 vCPUs (AMD EPYC).", "Together these used 66 vCPU-minutes."]}}